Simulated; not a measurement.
{"formula": "Y", "space_group": "P6_3/mmc", "property": "sound speeds, the Debye temperature, and rough estimates of the thermal conductivity", "method": {"name": "Christoffel's equation for sound, starting from the crystal as relaxed in SCAN", "program": "VASP 6.6.1", "run_in": "SCAN", "by_quantity": ["Debye temperature, longitudinal speed of sound, transverse speed of sound: SCAN, from the elastic constants"], "in_general": "The elastic constants, from strained cells in the ground state's own method, give the speeds and the Debye temperature. Cahill's model gives the conductivity of a glass, and Slack's formula a rough one for the crystal, with no scattering calculated and the anharmonicity guessed from Poisson's ratio. In our test on 51 measured crystals, with r²SCAN's elastic constants, Slack's was typically off by a factor of 2.6, either way. The ground state's own program gives the stresses. Our own scripts fit the elastic constants to them, and apply the published formulas."}, "values": {"longitudinal_sound_speed_of_a_polycrystal_in_km/s": 4.19, "shear_sound_speed_of_a_polycrystal_in_km/s": 2.5, "Debye_mean_of_the_sound_speeds_in_km/s": 2.76, "highest_sound_speed_in_any_direction_in_km/s": 4.31, "lowest_sound_speed_in_any_direction_in_km/s": 2.42, "acoustic_impedance_of_a_polycrystal_in_MRayl": 18.4, "Debye_temperature_from_the_elastic_constants_in_K": 255, "least_lattice_thermal_conductivity_at_300_K_by_Cahill's_model_in_W/(m_K)": 0.47, "lattice_thermal_conductivity_at_300_K_by_Slack's_formula_in_W/(m_K)": null}, "structure": {"cell": {"a": 3.639, "c": 5.865}, "sites": [["Y", "2c", "1/3", "2/3", 0.25]], "relaxed_in": "SCAN", "starting_structure": "a measured one from the Crystallography Open Database"}, "notes_on_the_results": {"notes": ["Sound, from the elastic constants by VASP's SCAN: in a polycrystal 4.19 km/s lengthwise and 2.50 in shear, from a bulk modulus of 40.5 GPa, a shear modulus of 27.4 GPa and a density of 4.39 g/cm³. Its acoustic impedance is 18.4 MRayl.", "The three waves' speeds in km/s are 4.31, 2.44 and 2.42 along a; 4.25, 2.42 and 2.42 along c. Over all directions they range from 2.42 to 4.31.", "Debye temperature: 255 K, from a mean speed of 2.76 km/s, which is over the single crystal's directions and weights the slowest waves most.", "Cahill's model gives 0.47 W/(m K) at 300 K for the conductivity that its lattice would have as a glass, which is roughly the least that it could have.", "In SCAN it is a metal, whose electrons carry and scatter heat, so Slack's estimate is left out."]}, "run_times": {"this_calculation": ["The learned potential PET-OMat, finite-difference Hessian to precondition DFT's relaxation, 5 runs (2 atoms): 1 to 7 s each on 4 vCPUs (AMD EPYC), summing to 17 s.", "VASP, SCAN relaxation in a fixed cell for the elastic constants, 3 runs (2 atoms, 6,776 k-points, spin-polarised, 1 step): 4.3 to 6.6 min each on 16 vCPUs (AMD EPYC), summing to 17 min.", "VASP, SCAN relaxation in a fixed cell for the elastic constants, 2 runs (2 atoms, 6,776 k-points, spin-polarised, 3 steps): 30 to 37 min each on 32 vCPUs (AMD EPYC).", "Together these used 40 vCPU-hours."]}}